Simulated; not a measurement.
{"formula": "La2OSeF2", "space_group": "R-3m", "property": "point defect", "of": {"defect": "interstitial H"}, "method": {"name": "r²SCAN supercell at one k-point, searched from several starting structures in PBEsol, relaxed in VASP, given its energies by single points in our DFT code, corrected for its size, and set against HSE06's band edges", "program": "VASP 6.6.1 for the supercells' structures, with our DFT code for their energies, our DFT code for the band edges and the permittivity, and pydefect 0.10.1 for the correction", "known_error": "Hydrogen's levels were 0.07 eV from measured ones on average in eight semiconductors, though in wide gaps it came out deep where a shallow state is also seen; formation energies were 0.5 eV off for Schottky and Frenkel pairs, nearly all in halides, and a like calculation of neutral oxygen vacancies was 0.8 eV off. All those tests but the oxygen vacancies' had VASP's energies for the supercells, and not our DFT code's. The cells weren't relaxed again in our DFT code, which would usually change the energies only slightly."}, "notes": ["Charges from +1 to −1 were calculated, in a supercell of 84 atoms whose images lie 11.0 Å apart. There, at one mean-value k-point, away from Γ, VASP relaxed 13 defect structures with PBEsol, and then, with r²SCAN, the best at each charge that the defect held. A relaxation stops, often at its first step in the second functional, once it is predicted to gain under 4 meV more in the first or 8 meV in the second, and that gain is counted. One that runs out of steps may have up to 50 meV left. The size correction (after Kumagai and Oba) uses a static permittivity of 15.7 to 15.9 by axis.", "Only its likeliest places were calculated, so a lower one may have been missed. Only the nearest neighbours are listed, so longer bonds may be left out. HSE06 often makes so wide a gap too narrow, by a few tenths of an eV or, in the widest, by over 2 eV, so levels may lie further from one edge or both than is given, and one just inside the true gap may be missed. The edges' error also passes into the formation energies of charged states, and of those with a shallow or localised carrier.", "The remaining notes are on the crystal's structure and ground state.", "The gap in r²SCAN is typically 20 to 30% too narrow, by our tests."], "caution": "Some of these results are doubtful; see the notes after them.", "values": {"host_band_gap_eV": 3.76, "stable_charges": [1, -1], "transition_levels": [{"charges": "+1/-1", "above_valence_band_eV": 1.88, "below_conduction_band_eV": 1.89}], "formation_energy_with_fermi_level_at_valence_band_top_eV": {"+1": -0.69, "-1": 3.06}, "formation_energy_with_fermi_level_in_mid_gap_eV": 1.18, "growth_for_these_energies": {"favours_the_defect": "most", "chemical_potentials_from_elements_at_0_K_eV": {"H": -0.71}, "in_equilibrium_with": ["H₂ gas at 1000 K and 1 bar"]}}, "structure": {"cell": {"a": 4.154, "c": 44.643}, "sites": [["La", "6c", 0, 0, 0.1332], ["La", "6c", 0, 0, 0.2934], ["O", "6c", 0, 0, 0.1862], ["Se", "6c", 0, 0, 0.4207], ["F", "6c", 0, 0, 0.0358], ["F", "6c", 0, 0, 0.348]], "relaxed_in": "r²SCAN", "starting_structure": "a calculated one from the Open Quantum Materials Database"}, "ground_state": {"method": "r²SCAN", "program": "our DFT code", "energy_above_hull_meV_per_atom": 16, "magnetic_order": "none"}, "notes_on_the_results": {"notes": ["Aligned by the mean electrostatic potential, HSE06's valence-band top lies 0.31 eV below r²SCAN's, and its conduction-band bottom 0.37 eV above r²SCAN's, whose gap is 3.08 eV with the supercell's settings. Unless it is said below, a deep level stays put while those edges move, so its depth changes by that edge's shift.", "The formation energies and levels are from single points in our DFT code with r²SCAN, at the same k-point, on the structures that VASP relaxed: the perfect cell's and the defect's at charges of +1, 0 and −1, and also as the trapped hole distorts it. The elements' energies are our DFT code's too, as the chemical potentials are. The structures, the spins and the orbitals that decide which states count are VASP's. So are r²SCAN's own gap and band edges above.", "The level (+1/−1) takes more than one electron at once (negative U), and there the charge 0 lies 1.15 eV higher.", "At a charge of +1, it has 1 O at 0.98 Å. At a charge of −1, it has 6 O at 2.66 Å, 6 La at 2.74 Å and 2 Se at 3.56 Å.", "Much of the conduction-band bottom lies on La, whose 4f levels r²SCAN misplaces, so the defect's levels are less sure than usual. Not every starting structure settled in the search for a distortion that traps a hole at a charge of −1, so a lower state at a charge of 0 may have been missed.", "With the Fermi level at the valence-band top, the formation energy is 2.33 eV at a charge of 0. By these runs that charge is never stable.", "H₂ is taken as no richer than at 1000 K and 1 bar, and all else is at 0 K. Steam and hydrogen's other gaseous compounds are counted only as solids at 0 K, so in a crystal that hydrogen reduces easily the true formation energy is higher. With the Fermi level less than 0.69 eV above the valence-band top, or less than 0.70 eV below the conduction-band bottom, its energy is below zero, so it would form until it had pushed the Fermi level back.", "The remaining notes are on the crystal's structure and ground state.", "The crystal lies 16 meV per atom above another structure of this formula, one from OQMD in space group P6_3/m."]}, "run_times": {"this_property": ["Our DFT code, r²SCAN single point, 6 runs: from 5 s (12 atoms, 49 k-points) to 2.5 min (85 atoms, 1 k-point, spin-polarised) on 4 vCPUs, summing to 7.4 min.", "Our DFT code, HSE06 single point with band energies (12 atoms, 25 k-points, bands at 3 k-points): 45 s on 16 vCPUs (AMD EPYC).", "Our DFT code, r²SCAN single point with band energies, 2 runs (12 atoms, 100 k-points): 11 s (bands at 4 k-points) and 22 s (bands at 17 k-points) on 4 vCPUs.", "Our DFT code, r²SCAN DFPT Γ-point phonons, permittivity and Born charges with their ground state (12 atoms, 49 k-points, further k-points of its own for the field's response): 29 s on 16 vCPUs (AMD EPYC).", "pydefect, finite-size charge corrections, 21 runs: 2 to 3 s each on 4 vCPUs, summing to 48 s.", "Its runs, timed or not, include those on the perfect crystal, and any on an element, but not those behind its hull of competing phases."]}}